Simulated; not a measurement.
{"formula": "AuOF", "space_group": "R-3", "property": "point defect", "of": {"defect": "O vacancy"}, "method": {"name": "r²SCAN supercell at one k-point, searched from several starting structures in PBEsol, corrected for its size, and set against HSE06's band edges", "program": "VASP 6.6.1, with our DFT code for the band edges and the permittivity, and pydefect 0.10.1 for the correction", "known_error": "Seven anion vacancies' levels were 0.6 eV from measured ones on average; formation energies were 0.5 eV off for Schottky and Frenkel pairs, nearly all in halides, and a like calculation of neutral oxygen vacancies was 0.8 eV off."}, "notes": ["Charges from +2 to −2 were calculated, in a supercell of 72 atoms whose images lie 11.3 Å apart. There, at one mean-value k-point, away from Γ, VASP relaxed ten defect structures with PBEsol, and then, with r²SCAN, the best at each charge that the defect held. A relaxation stops, often at its first step in the second functional, once it is predicted to gain under 4 meV more in the first or 8 meV in the second, and that gain is counted. One that runs out of steps may have up to 50 meV left. The size correction (after Kumagai and Oba) uses a static permittivity of 4.9 to 5.1 by axis.", "The remaining notes are on the crystal's structure and ground state.", "In our tests on compounds of Rh, Ir, Pd, Pt or Au with oxygen or a halogen, the gap in r²SCAN was typically 30 to 50% narrower than HSE06's, which may itself be too wide."], "caution": "Some of these results are doubtful; see the notes after them.", "values": {"host_band_gap_eV": 3.23, "stable_charges": [0, -1], "further_charges_may_be_stable": true, "transition_levels": [{"charges": "0/-1", "above_valence_band_eV": 2.68, "below_conduction_band_eV": 0.55}], "formation_energy_with_fermi_level_at_valence_band_top_eV": {"0": 1.56, "-1": 4.24}, "formation_energy_with_fermi_level_in_mid_gap_eV": 1.56, "growth_for_these_energies": {"chemical_potentials_from_elements_at_0_K_eV": {"O": -0.38}, "in_equilibrium_with": ["elemental Au", "solid Au₃F₈ from the Materials Project"]}, "unpaired_electrons": {"0": 0, "-1": 1}, "capture_of_a_carrier": {"charge_before": -1, "captures": "hole", "zero_phonon_line_eV": 2.68, "relaxation_energy_eV": 0.21, "mean_phonon_energy_meV": 41, "huang_rhys_factor": null, "classical_barrier_to_nonradiative_capture_eV": 7.33, "emission_peak_if_radiative_eV": 2.47, "emission_width_at_300_K_eV": 0.27}}, "structure": {"cell": {"a": 13.35, "c": 6.239}, "sites": [["Au", "18f", 0.0537, 0.4658, 0.1795], ["O", "18f", 0.0054, 0.5837, 0.1201], ["F", "18f", 0.0725, 0.2136, 0.7899]], "relaxed_in": "r²SCAN", "starting_structure": "a guess, made by putting other elements into another crystal's structure, and relaxing or resizing it with learned potentials"}, "ground_state": {"method": "r²SCAN", "program": "our DFT code", "energy_above_hull_meV_per_atom": 0, "magnetic_order": "none"}, "notes_on_the_results": {"notes": ["Aligned by the mean electrostatic potential, HSE06's valence-band top lies 0.87 eV below r²SCAN's, and its conduction-band bottom 0.53 eV above r²SCAN's, whose gap is 1.83 eV with the supercell's settings. These values leave out spin–orbit coupling, which narrows the ground state's gap by 0.03 eV. Unless it is said below, a deep level stays put while those edges move, so its depth changes by that edge's shift.", "At a charge of 0, its 3 nearest Au (at first 1.98 to 2.01 Å away) move about 0.25 Å inwards. At a charge of −1, with one unpaired electron and 55% of the atoms' spin on two Au and one O, its 3 nearest Au (at first 1.98 to 2.01 Å away) move about 0.25 Å inwards.", "By these energies the crystal can't form from F₂ and O₂ at 1000 K and 1 bar (−1.09 eV for F and −1.10 eV for O), so the growth that needs the least of those gases is taken, whether or not it is the best.", "At a charge of −1 the defect can capture a hole from the valence-band top, which frees 2.68 eV. The atoms then move, by 3.8 amu^½ Å in mass-weighted distance, and give 0.21 eV to phonons, so the emission peaks at 2.47 eV. Of that relaxation, 0.06 eV is the correction for the cell's size, mostly for the ions' polarisation beyond it. The motion and its forces are only those within the cell. By the forces that set off that motion, the phonons' mean energy is 41 meV, and so the Huang–Rhys factor is 5.1. That makes the band 0.22 eV wide at half its height in the cold, and 0.27 eV at 300 K. The two states' parabolas cross 7.3 eV up, which is the classical barrier to capture without light. Any error in HSE06's gap passes into these energies. Stiff modes rule the phonons' mean energy, and far softer ones the atoms' motion, so that Huang–Rhys factor can't be trusted. In our tests in GaN, this method's emission peaks were 0.15 to 0.9 eV too low.", "With the Fermi level at the valence-band top, F on O's site and a distant vacancy of F together cost 2.3 eV less, so there this vacancy may turn into such a pair.", "With the Fermi level at the valence-band top, the formation energy is 8.68 eV at a charge of −2. By these runs that charge is never stable, and in a larger cell the defect may not keep it.", "HSE06 often makes so wide a gap too narrow, by a few tenths of an eV or, in the widest, by over 2 eV, so levels may lie further from one edge or both than is given, and one just inside the true gap may be missed. The edges' error also passes into the formation energies of charged states, and of those with a shallow or localised carrier."]}, "run_times": {"this_property": ["Our DFT code, r²SCAN single point (18 atoms, 32 k-points): 9 s on 4 vCPUs (AMD EPYC).", "Our DFT code, HSE06 single point with band energies (18 atoms, 32 k-points, bands at 2 k-points): 71 s on 16 vCPUs (AMD EPYC).", "Our DFT code, r²SCAN single point with band energies (18 atoms, 80 k-points, bands at 4 k-points): 12 s on 4 vCPUs (AMD EPYC).", "Our DFT code, r²SCAN DFPT Γ-point phonons, permittivity and Born charges with their ground state (18 atoms, 54 k-points, further k-points of its own for the field's response): 44 s on 16 vCPUs (AMD EPYC).", "pydefect, finite-size charge corrections, 11 runs: 2 to 3 s each on 4 vCPUs, summing to 27 s.", "Its runs, timed or not, include those on the perfect crystal, and any on an element, but not those behind its hull of competing phases."]}}